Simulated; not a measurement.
{"formula": "Ba2TiOF6", "space_group": "Cc", "property": "point defect", "of": {"defect": "S on F's site", "site": ["F", "4a", 0.0584, 0.4053, 0.1771]}, "method": {"name": "r²SCAN supercell at one k-point, searched from several starting structures in PBEsol, relaxed in VASP, given its energies by single points in our DFT code, corrected for its size, and set against HSE06's band edges", "program": "VASP 6.6.1 for the supercells' structures, with our DFT code for their energies, our DFT code for the band edges and the permittivity, and pydefect 0.10.1 for the correction", "known_error": "Twenty-four acceptors' levels were 0.26 eV from measured ones on average, and mostly too deep; formation energies were 0.5 eV off for Schottky and Frenkel pairs, nearly all in halides, and a like calculation of neutral oxygen vacancies was 0.8 eV off. All those tests but the oxygen vacancies' had VASP's energies for the supercells, and not our DFT code's. The cells weren't relaxed again in our DFT code, which would usually change the energies only slightly. A capture's relaxation and emission peak are more sensitive to that."}, "notes": ["No charge more positive than +3 was calculated, though it may reach one, so a level may be missing, and the formation energy too high. Only the nearest neighbours are listed, so longer bonds may be left out. In such a compound of Ti, HSE06's gap may be too wide as well as too narrow, and the levels' depths err with it. The edges' error also passes into the formation energies of charged states, and of those with a shallow or localised carrier.", "The remaining notes are on the crystal's structure and ground state.", "In a wide-gap oxide of Ti, V, Nb, Ta, Mo or W, the gap in r²SCAN is typically 0 to 15% below the measured edge of absorption, by our tests."], "structure": {"cell": {"a": 11.411, "b": 9.306, "c": 7.224, "beta": 126.73}, "sites": [["Ba", "4a", 0, 0.1203, 0], ["Ba", "4a", 0.2027, 0.3265, 0.655], ["Ti", "4a", 0.3767, 0.0063, 0.569], ["O", "4a", 0.3723, 0.0632, 0.7934], ["F", "4a", 0.0018, 0.1456, 0.3719], ["F", "4a", 0.0584, 0.4053, 0.1771], ["F", "4a", 0.1872, 0.0863, 0.8903], ["F", "4a", 0.2814, 0.1823, 0.3906], ["F", "4a", 0.3165, 0.4585, 0.0477], ["F", "4a", 0.4769, 0.1687, 0.209]], "relaxed_in": "r²SCAN", "starting_structure": "a measured one from the Crystallography Open Database"}, "values": {"host_band_gap_eV": 5.86, "stable_charges": [3, 2, 1, -1], "further_charges_may_be_stable": true, "transition_levels": [{"charges": "+3/+2", "above_valence_band_eV": null, "below_conduction_band_eV": null}, {"charges": "+2/+1", "above_valence_band_eV": 2.4, "below_conduction_band_eV": 3.47}, {"charges": "+1/-1", "above_valence_band_eV": 3.55, "below_conduction_band_eV": 2.31}], "formation_energy_with_fermi_level_at_valence_band_top_eV": {"+3": null, "+2": -4.13, "+1": -1.73, "0": 2.16, "-1": 5.37}, "formation_energy_with_fermi_level_in_mid_gap_eV": null, "growth_for_these_energies": {"favours_the_defect": "most", "chemical_potentials_from_elements_at_0_K_eV": {"S": -0.03, "F": -3.75}, "in_equilibrium_with": ["the phases into which the crystal would decompose, in its place", "solid BaF₂ from the Materials Project", "solid BaSF"]}, "unpaired_electrons": {"+3": null, "+2": 1, "+1": 0, "-1": 0}, "capture_of_a_carrier": {"charge_before": -1, "captures": "hole", "zero_phonon_line_eV": 3.21, "relaxation_energy_eV": 1.26, "mean_phonon_energy_meV": 54, "huang_rhys_factor": null, "classical_barrier_to_nonradiative_capture_eV": null, "emission_peak_if_radiative_eV": 1.96, "emission_width_at_300_K_eV": 0.7}}, "ground_state": {"method": "r²SCAN", "program": "our DFT code", "energy_above_hull_meV_per_atom": 7, "magnetic_order": "none"}, "notes_on_the_results": {"notes": ["Charges from +3 to −1 were calculated, in a supercell of 80 atoms whose images lie 11.4 Å apart. There, at one mean-value k-point, away from Γ, VASP relaxed 17 defect structures with PBEsol, and then, with r²SCAN, the best at each charge that the defect held. A relaxation stops, often at its first step in the second functional, once it is predicted to gain under 4 meV more in the first or 8 meV in the second, and that gain is counted. One that runs out of steps may have up to 50 meV left. The size correction (after Kumagai and Oba) uses a static permittivity of 10.6 to 13.0 by axis. Of three sites it is on the one that is lowest at a charge of −1, by 0.18 and 0.94 eV in PBEsol. Its other charges were started only there, and on another site its levels may differ. Of the six sites that F has, only three were calculated.", "Aligned by the mean electrostatic potential, HSE06's valence-band top lies 0.86 eV below r²SCAN's, and its conduction-band bottom 0.58 eV above r²SCAN's, whose gap is 4.42 eV with the supercell's settings. Unless it is said below, a deep level stays put while those edges move, so its depth changes by that edge's shift.", "The formation energies and levels are from single points in our DFT code with r²SCAN, at the same k-point, on the structures that VASP relaxed: the perfect cell's and the defect's at charges of +3, +2, +1, 0 and −1. The elements' energies are our DFT code's too, as the chemical potentials are. The structures, the spins, the orbitals that decide which states count and the relaxation that follows a capture are VASP's. So are r²SCAN's own gap and band edges above, and the energy by which the perfect crystal traps a carrier, which therefore compares only roughly with the energies here.", "The level (+1/−1) takes more than one electron at once (negative U), and there the charge 0 lies 0.34 eV higher.", "At a charge of −1, it has 1 Ti at 2.22 Å and 3 Ba at 2.99 to 3.07 Å, where F had 1 Ti at 1.91 Å and 3 Ba at 2.85 to 3.05 Å, and lies 0.4 Å off the site. At a charge of +1, it has 1 O at 1.69 Å, where F had 1 Ti at 1.91 Å (of which 1 Ti is now 2.32 Å away), and lies 0.7 Å off the site, and one O atom has moved 0.8 Å towards the defect's site. At a charge of +2, with one unpaired electron and 80% of the atoms' spin on one S and one O, it has 1 O at 1.60 Å, where F had 1 Ti at 1.91 Å (of which 1 Ti is now 2.41 Å away), and lies 0.7 Å off the site, and one O atom has moved 0.9 Å towards the defect's site. At a charge of +3, it has 1 O at 1.59 Å and 1 F at 1.78 Å, where F had 1 Ti at 1.91 Å (of which 1 Ti is now 2.91 Å away), and lies 1.1 Å off the site, and one F atom has moved 1.4 Å towards the defect's site.", "These energies put the crystal 7 meV per atom above its competing phases of other formulas, which is within the functional's error, so it is taken as level with them, which narrows the chemical potentials' range or fixes them.", "At a charge of −1 the defect can capture a hole from the valence-band top, which frees 3.21 eV. The atoms then move, by 3.2 amu^½ Å in mass-weighted distance, and give 1.26 eV to phonons, so the emission peaks at 1.96 eV. Of that relaxation, 0.50 eV is the correction for the cell's size, mostly for the ions' polarisation beyond it. The motion and its forces are only those within the cell. By the forces that set off that motion, the phonons' mean energy is 54 meV. That makes the band 0.61 eV wide at half its height in the cold, and 0.70 eV at 300 K. The classical barrier to capture and the Huang–Rhys factor are too sensitive to the small forces that were left on the initial structure to be given. Any error in HSE06's gap passes into these energies. This capture is at the level (0/−1), 3.21 eV above the valence-band top and 2.65 eV below the conduction-band bottom. That isn't among the levels above, since the state at a charge of 0 misses being stable by 0.34 eV where it comes nearest. In that state, with one unpaired electron and 71% of the atoms' spin on one S, it has 1 Ti at 2.37 Å, 3 F at 2.75 to 2.85 Å, 1 O at 2.78 Å and 3 Ba at 3.00 to 3.26 Å, where F had 1 Ti at 1.91 Å, 1 O at 2.70 Å, 3 F at 2.83 to 3.00 Å and 3 Ba at 2.85 to 3.05 Å, and lies 0.5 Å off the site. Stiff modes rule the phonons' mean energy, so a Huang–Rhys factor made from it would be a lower bound. The hole is taken from its band's edge, though by this method it first traps itself in this crystal, by 1.62 eV, which would lower the zero-phonon line by as much. In our tests in GaN, this method's emission peaks were 0.15 to 0.9 eV too low.", "F₂ and O₂ are taken as no richer than at 1000 K and 1 bar, and all else is at 0 K. With the Fermi level near enough to the valence-band top, or less than 0.49 eV below the conduction-band bottom, its energy is below zero, so it would form until it had pushed the Fermi level back.", "With two or more holes, this defect may have a lower structure than the search found, since the atoms around it can then bond or move in more ways than were tried. So the values that this is likeliest to change aren't given, and the others are for the structures that were found."]}, "run_times": {"this_property": ["Our DFT code, r²SCAN single point, 7 runs: from 17 s (20 atoms, 32 k-points) to 47 s (80 atoms, 1 k-point, spin-polarised, charged cell) on 4 vCPUs, summing to 3.5 min.", "Our DFT code, HSE06 single point with band energies (20 atoms, 18 k-points, bands at 2 k-points): 73 s on 16 vCPUs (AMD EPYC).", "Our DFT code, r²SCAN single point with band energies (20 atoms, 60 k-points, bands at 4 k-points): 47 s on 4 vCPUs (AMD EPYC).", "Our DFT code, r²SCAN DFPT Γ-point phonons, permittivity and Born charges with their ground state (20 atoms, 32 k-points, further k-points of its own for the field's response): 53 s on 16 vCPUs (AMD EPYC).", "pydefect, finite-size charge corrections, 19 runs: 2 to 3 s each on 4 vCPUs, summing to 39 s.", "Its runs, timed or not, include those on the perfect crystal, and any on an element, but not those behind its hull of competing phases."]}}